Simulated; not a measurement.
{"formula": "Na3Co2MnO6", "space_group": "C2/m", "property": "magnetic ground state among collinear orders", "method": {"name": "r²SCAN+U (U = 2.3 eV on Co and 1.7 eV on Mn)", "program": "dft", "known_error": "On oxides and halides with a U in our tests, it told rightly whether a magnet has a net moment or is an antiferromagnet in 158 of 184, missed measured ordered moments by 0.3 μB on average, and gave an order to 10 of 11 that really have none. Its competing phases and elements may have used any of our builds. Put on one zero, their energies agreed within 0.13 meV per atom in nine of ten, but about one magnetic run in fifty ended in another state."}, "notes": ["The moments are spins alone, and a site's is that within a sphere whose radius is about 0.4 of its atom's shortest bond.", "A label such as O1 counts that element's sites, in the structure's order.", "In our tests on oxides, the gap in r²SCAN with a U missed measured ones by 0.5 eV on average, and was about as often too wide as too narrow."], "caution": "Some of these results are doubtful; see the notes after them.", "structure": {"cell": {"a": 5.166, "b": 8.661, "c": 5.554, "beta": 109.23}, "sites": [["Na", "2a", 0, 0, 0], ["Na", "4g", 0, 0.3328, 0], ["Co", "4h", 0, 0.165, 0.5], ["Mn", "2d", 0, 0.5, 0.5], ["O", "4i", 0.211, 0, 0.7047], ["O", "8j", 0.2344, 0.3322, 0.6905]], "relaxed_in": "r²SCAN+U (U = 2.3 eV on Co and 1.7 eV on Mn)", "starting_structure": "a calculated one from the Open Quantum Materials Database"}, "values": {"magnetic_order": "antiferromagnetic", "kind_of_order_is_decided_in_this_method": false, "net_moment_μB_per_formula_unit": 0.0, "site_moments_μB": {"Mn": [3.37, -3.37], "O1": [0.07, -0.07]}, "list_of_orders": [{"order": "parallel spins", "energy_meV_per_magnetic_atom": 0}, {"order": "the ground state's order (spins opposed in half of the Mn–Mn pairs at 5.04 Å and none at 5.56 Å)", "energy_meV_per_magnetic_atom": 3.7}, {"order": "spins opposed in 1/4 of the Mn–Mn pairs at 5.04 Å and none at 5.56 Å", "energy_meV_per_magnetic_atom": 3.9}, {"order": "spins opposed in none of the Mn–Mn pairs at 5.04 Å and all at 5.56 Å", "energy_meV_per_magnetic_atom": 4.0}, {"order": "spins opposed in all of the Mn–Mn pairs at 5.04 Å and all at 5.56 Å", "energy_meV_per_magnetic_atom": 5.5}]}, "ground_state": {"method": "r²SCAN+U", "program": "dft", "energy_above_hull_meV_per_atom": 39}, "notes_on_the_results": {"notes": ["The lowest orders lie so close that the rougher and the final runs rank them differently, so the kind of order isn't decided.", "By their coarse meshes of k-points, the list's energies can be several meV off.", "Spins are opposed in half of the Mn–Mn pairs at 5.04 Å and in all at 5.17 Å. The spins form alternating (110) layers, 4.3 Å apart.", "This is the lowest state found from 12 collinear starts. The list's distances and energies, per Mn, are from rougher runs with fewer k-points, on the structure relaxed from parallel spins. With the two compared states relaxed and with the full k-points, this state lies 1.1 meV per Mn below parallel spins. The list leaves out further states, from +4.0 up.", "The electrons with a U may settle in several states, and this is the lowest that a search found in this cell. A run that starts from free atoms' orbitals, with high parallel spins, ends instead in a metal. That lies 104 meV per atom above the lowest state that a search of the orbitals finds, with both on a starting guess that a learned potential had relaxed and DFT hadn't."]}}